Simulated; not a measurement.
{"formula": "Ba5Eu", "space_group": "Cmmm", "property": "orbital make-up of the electronic states", "method": {"name": "r²SCAN, with Löwdin's projections of the states", "program": "our DFT code", "known_error": "In our tests on 61 crystals, our DFT code and VASP agreed within 0.05 eV on a centre and 1 point on a share nine times in ten, but another choice of orbitals often changes a share by 10 to 60% of itself, and typically moves a centre by 0.1 eV, or by 0.3 for an early metal's d and 0.7 for a metal's p."}, "notes": ["Our DFT code projects the states on free atoms' orbitals, made orthogonal by Löwdin's method, and our own script averages over energy, so counts and shares are approximate.", "A shell's centre is the mean energy of the middle 80% of its filled states, over all its element's atoms, and its marks are the means around their 10% and 90% points. Its count includes its share of the bonds, so a formally empty shell has one too.", "Energies are from the Fermi level, and states are counted down to −12 eV, or −17 for Ba 5p and Eu 5d. A shell may have gaps between its marks, so its centre is a mean and needn't be a level. Weight in a distant band can pull a mark far out, and the centre too.", "Densities of states are of both spins, and are converged to about 5%, except beside narrow peaks and in dips. Those at the Fermi level are averaged over about 0.1 eV, so beside a steep edge they take in its tail.", "The rest of the states lies in shells that aren't named, such as most elements' outer s, or in no orbital, as between the atoms. Most metals' empty p shells aren't projected on, so their neighbours' counts and shares take in part of that weight.", "The empty d shell of Ba is projected on for the shares, and not for the counts.", "The d shells of Ba and Eu are wide enough to take in part of the neighbours' states, so their weight in the filled states and at the Fermi level can be too high.", "These states are calculated without spin–orbit coupling, which would split Ba 5p and Eu 4f.", "The remaining notes are on the crystal's structure and ground state.", "r²SCAN puts Eu's filled 4f levels too high, which narrows the gap of a compound of divalent Eu or closes it, and its volume can be 5% too small.", "r²SCAN can choose the wrong magnetic order in a metal."], "structure": {"cell": {"a": 7.09, "b": 21.711, "c": 4.912}, "sites": [["Ba", "2a", 0, 0, 0], ["Ba", "4i", 0, 0.3494, 0], ["Ba", "4j", 0, 0.1726, 0.5], ["Eu", "2c", 0.5, 0, 0.5]], "relaxed_in": "r²SCAN", "starting_structure": "a calculated one from the Alexandria database"}, "values": {"filled_shells": {"Ba 5p": {"electrons_per_atom": 6.0, "centre_eV": -14.65, "lower_mark_eV": -14.8, "upper_mark_eV": -14.5}, "Eu 5d": {"electrons_per_atom": 1.5, "centre_eV": -0.55, "lower_mark_eV": -3.0, "upper_mark_eV": -0.1}, "Eu 4f": {"electrons_per_atom": 7.0, "centre_eV": -0.48, "lower_mark_eV": -0.5, "upper_mark_eV": -0.4}}, "states_at_the_fermi_level_per_eV_per_atom": 0.79, "mean_states_per_eV_per_atom_in_ranges_from_the_fermi_level": {"−1.5 to 0 eV": 1.87, "−0.3 to 0 eV": 1.25, "0 to 0.3 eV": 0.85, "0 to 1.5 eV": 1.96}, "shares_at_the_fermi_level_percent": {"Ba 5d": 68, "Eu 5d": 13, "Eu 4f": 1, "the rest": 18}, "states_at_the_fermi_level_per_eV_per_atom_of_its_element": {"Ba 5d": 0.65, "Eu 5d": 0.61, "Eu 4f": 0.057}}, "ground_state": {"method": "r²SCAN", "program": "our DFT code", "energy_above_hull_meV_per_atom": 0, "magnetic_order": "ferromagnetic"}, "notes_on_the_results": {"notes": ["Within 1.5 eV of the Fermi level the density of states, per eV and atom and averaged over about 0.1 eV, is highest (6.97) at −0.50 eV. It stays above half of that from −0.58 to −0.38 eV. Within 1.5 eV of the Fermi level it is lowest (0.42) at −1.45 eV."]}, "run_times": {"this_property": ["Our DFT code, r²SCAN single point with density of states, 2 runs (6 atoms, 252 k-points, 1,400-point k-mesh for the density of states, spin-polarised): 2.1 to 2.3 min each on 16 vCPUs (Intel Xeon).", "Of these, the runs added for the analysis of the shells (methods run: r²SCAN) used 37 vCPU-minutes.", "Of these, the runs added for the analysis of the Fermi level (methods run: r²SCAN) used 34 vCPU-minutes.", "A calculation may also rest on runs that weren't added for it."]}}